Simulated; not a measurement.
{"formula": "K2Cu2GeBr6", "space_group": "C2/m", "property": "effective masses", "method": {"name": "r²SCAN+rVV10 without spin–orbit coupling or phonons, as the bare bands' conductivity masses, averaged over each edge's carriers at 300 K", "program": "The DFT code and BoltzTraP2 26.3.1", "known_error": "In our tests against HSE06 with spin–orbit coupling, r²SCAN's mean masses were 8% off for the electrons of 12 semiconductors and 13% off for the holes of nine, which were mostly too light."}, "notes": ["A carrier's mass is the harmonic mean over directions.", "The distance to the next band is the least at one k-point, among the states within 0.1 eV of the edge.", "Coordinates of k are in the reciprocal axes of the conventional cell.", "The remaining notes are on the crystal's structure and ground state.", "r²SCAN binds monovalent Cu in halides too weakly against divalent Cu and the metal, by 0.3 to 0.5 eV for each Cu atom in our tests against measurement. So it makes the real CuCl, CuBr and CuI unstable, and halides with less Cu too stable.", "r²SCAN+rVV10 puts Cu's and Ag's filled d levels too high, so such a compound's gap is typically 1 to 2 eV too narrow, and can close."], "values": {"electron_mass_mₑ": 0.43, "electron_masses_by_direction_mₑ": {"along b": 0.32, "at 11° from c": 0.39, "at 11° from the normal to the bc plane": 0.8}, "electron_density_of_states_mass_mₑ": 0.5, "effective_density_of_conduction_states_at_300_K_per_cm3": 8.7e+18, "conduction_bottom_at": "zone-boundary point k = (0, 0, 0.5)", "distance_to_the_next_conduction_band_eV": 1.12, "hole_mass_mₑ": 2.0, "hole_masses_by_direction_mₑ": {"at 11° from [10−1]": 1.4, "along b": 1.8, "at 23° from [101]": 3.6}, "hole_density_of_states_mass_mₑ": 3.0, "effective_density_of_valence_states_at_300_K_per_cm3": 1.3e+20, "valence_top_at": "near k = (0, 0.34, 0.49)", "distance_to_the_next_valence_band_eV": 0.16}, "structure": {"cell": {"a": 13.149, "b": 7.61, "c": 7.596, "beta": 121.46}, "sites": [["K", "4i", 0.2383, 0, 0.7101], ["Cu", "4i", 0.4518, 0, 0.3038], ["Ge", "2a", 0, 0, 0], ["Br", "4i", 0.2423, 0, 0.1388], ["Br", "8j", 0.0574, 0.247, 0.3105]], "relaxed_in": "r²SCAN+rVV10", "starting_structure": "a calculated one from the Alexandria database"}, "ground_state": {"method": "r²SCAN+rVV10", "program": "dft", "energy_above_hull_meV_per_atom": 71, "magnetic_order": "none"}, "run_times": {"this_property": ["r²SCAN+rVV10 single point with band energies, 5 runs (11 atoms, 3×3×3 k-mesh): from 13 s (bands at 55 k-points) to 28 s (bands at 320 k-points) on 16 vCPUs (Intel Xeon), summing to 97 s.", "r²SCAN+rVV10 single point with band energies, 2 runs (11 atoms, 3×3×3 k-mesh): 6 s (bands at 1 k-point) and 9 s (bands at 27 k-points) on 4 vCPUs (Intel Xeon).", "BoltzTraP2, band interpolation and Boltzmann transport (11 atoms, 5 bands, 581 irreducible k-points): 25 s on 4 vCPUs (AMD EPYC).", "Together these used 29 vCPU-minutes."]}}